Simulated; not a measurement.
{"formula": "ZnSiP2", "space_group": "I-42d", "property": "Pockels effect", "method": {"name": "r²SCAN perturbation theory for χ⁽²⁾, the Raman tensors, the Born charges and the vibrations at Γ, in a clamped cell at 0 K and at low optical frequency", "program": "The DFT code, with our own scripts for combining those by Veithen, Gonze and Ghosez's formula", "known_error": "In our tests on ten bulk crystals with gaps over 1.5 eV in r²SCAN, a main entry was typically 16% from the measured one and 0.6 to 1.3 times it, but three or four times off against films of AlN and GaN, and other entries were rougher."}, "notes": ["r is in Voigt's notation, with x, y and z along a, b and c. Symmetry gives the entries that aren't listed, and all change sign in the inverted crystal.", "Each largest value is over all polarisations of the light and directions of the field. The field's sense, which isn't given, is the one that makes r positive, and its parts' signs follow that.", "A field E changes the refractive index n by −n³rE/2.", "The remaining notes are on the crystal's structure and ground state.", "The gap in r²SCAN is typically 20 to 30% too narrow, by our tests."], "structure": {"cell": {"a": 5.377, "c": 10.466}, "sites": [["Zn", "4a", 0, 0, 0], ["Si", "4b", 0, 0, 0.5], ["P", "8d", 0.2668, 0.25, 0.125]], "relaxed_in": "r²SCAN", "starting_structure": "a calculated one from the Open Quantum Materials Database"}, "values": {"largest_r_pm_per_V": 2.56, "largest_n3r_pm_per_V": 74.9, "largest_n3r_over_the_permittivity_along_the_field_pm_per_V": 6.67, "of_the_largest_r": {"light_polarised": "at θ = 55° from z and φ = 45° from x", "field": "at θ = 55° from z and φ = 45° from x", "electrons_part_pm_per_V": 2.69, "ions_part_pm_per_V": -0.13, "clamped_permittivity_along_the_field": 11.2, "vibrations_that_give_most": [{"frequency_cm-1": 188, "part_pm_per_V": -0.16, "kinetic_energy": "36% on Zn, 33% on P and 31% on Si"}, {"frequency_cm-1": 326, "part_pm_per_V": 0.05, "kinetic_energy": "81% on P and 19% on Zn"}, {"frequency_cm-1": 487, "part_pm_per_V": -0.04, "kinetic_energy": "54% on P and 46% on Si"}]}, "r_pm_per_V": {"r41": -2.22, "r63": -2.21}, "electrons_parts_pm_per_V": {"r41": -2.32, "r63": -2.34}, "ions_parts_pm_per_V": {"r41": 0.1, "r63": 0.13}, "refractive_indices_for_light_polarised": {"across c": 3.076, "along c": 3.091}}, "measured": ["Measured: refractive index 3.06 (at 900 nm, in the basal plane, 300 K).", "Measured: refractive index 3.31 (at 600 nm, in the basal plane, 300 K)."], "ground_state": {"method": "r²SCAN", "program": "dft", "energy_above_hull_meV_per_atom": 0, "magnetic_order": "none"}, "notes_on_the_results": {"notes": ["The electrons' response keeps r²SCAN's own gap, which is about 1.6 eV on its k-mesh, though a mesh can miss the band edges. The cell is clamped, as above its acoustic resonances, so the part that a piezoelectric strain adds is left out.", "The product n³r is largest for about the same light and field as r.", "The ratio of n³r to the clamped permittivity along the field is largest for about the same light and field as r."]}, "run_times": {"this_property": ["r²SCAN DFPT Raman tensors and χ⁽²⁾ with their ground state (8 atoms, 5×5×5 k-mesh, 640-point k-mesh for the field's response in a reduced basis): 7.1 min on 16 vCPUs (AMD EPYC).", "r²SCAN DFPT Γ-point phonons, permittivity and Born charges with their ground state (8 atoms, 5×5×5 k-mesh, 6×6×6 k-mesh for the field's response in a reduced basis): 58 s on 16 vCPUs (AMD EPYC).", "Together these used 2.1 vCPU-hours."]}}